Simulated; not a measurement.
{"formula": "Sr3Ag2Sn4", "space_group": "C2/m", "property": "Bader charges", "method": {"name": "r²SCAN, with Bader's analysis of the density", "program": "our DFT code", "known_error": "In our tests on over 100 crystals, our DFT code's and VASP's mean charges of an element differed by 0.01 e in the median, and by about 0.3 e at most, in perchlorates, where our DFT code's match a calculation with all the electrons."}, "notes": ["Sites are numbered by element in the order of the structure's list, and are given only where an element's atoms differ by 0.05 e or more.", "A Bader charge is not an oxidation state: in a salt it's usually smaller, and in an alloy it also counts how the atoms share the space.", "Our own script averages the atoms' charges, and gives any maximum of the density on a bond between two like atoms of a non-metal or metalloid to those atoms.", "Electrons between the atoms, as in an electride, count as an atom's unless the density has a maximum there.", "The values leave out spin–orbit coupling."], "structure": {"cell": {"a": 11.868, "b": 4.85, "c": 9.406, "beta": 104.13}, "sites": [["Sr", "2a", 0, 0, 0], ["Sr", "4i", 0.3715, 0, 0.3084], ["Ag", "4i", 0.3159, 0, 0.6431], ["Sn", "4i", 0.0888, 0, 0.4139], ["Sn", "4i", 0.2908, 0, 0.9337]], "relaxed_in": "r²SCAN", "starting_structure": "a calculated one from the Alexandria database"}, "values": {"mean_charges_e": {"Sr": 1.37, "Ag": -0.54, "Sn": -0.76}, "charges_of_unlike_sites_e": {"Sn1": -0.64, "Sn2": -0.88}, "mean_basin_volumes_Å3": {"Sr": 21.1, "Ag": 26.0, "Sn": 36.8}}, "ground_state": {"method": "r²SCAN", "program": "our DFT code", "energy_above_hull_meV_per_atom": 19, "magnetic_order": "none"}, "run_times": {"this_property": ["Our DFT code, r²SCAN single point with Bader charges (9 atoms, 400 k-points): 17 s on 16 vCPUs (AMD EPYC)."]}}